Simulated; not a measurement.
{"formula": "Rh2S3", "space_group": "Pbcn", "property": "the band gap as a Kohn–Sham gap plus an explicit derivative discontinuity", "method": {"name": "the GLLB-SC potential, starting from the crystal as relaxed in r²SCAN", "program": "GPAW 26.7.0", "run_in": "GLLB-SC", "in_general": "Kuisma and colleagues' potential (2010) models exact exchange, and jumps when an electron is added. It runs self-consistently on the ground state's structure, in any antiferromagnetic order, without spin–orbit coupling. Against measured gaps (Tran and Blaha's list, 2017), at measured cells, ours err by 0.35 eV without bias for 29 common s–p semiconductors. They average 0.8 eV too high for 19 wide-gap insulators, and 0.9 too low for four copper(I) compounds. GPAW gives the levels and the discontinuity, and our own scripts find the band edges. Any check in JDFTx uses pseudopotentials from an atomic solver of our own, since it can't read GPAW's files."}, "structure": {"cell": {"a": 8.513, "b": 6.005, "c": 6.163}, "sites": [["Rh", "8d", 0.1064, 0.2487, 0.0327], ["S", "4c", 0, 0.548, 0.25], ["S", "8d", 0.1515, 0.1092, 0.3935]], "relaxed_in": "r²SCAN", "starting_structure": "a measured one from the Crystallography Open Database"}, "values": {"band_gap_in_GLLB-SC_in_eV": 0.36, "excess_of_the_least_direct_gap_over_the_band_gap_in_GLLB-SC_in_eV": 0}, "notes_on_the_results": {"notes": ["Band gap in GLLB-SC, by GPAW, on the structure that r²SCAN gave: 0.36 eV, direct, at Γ.", "The Kohn–Sham levels lie 0.27 eV apart, and the derivative discontinuity raises the empty ones by 0.09 eV.", "Band gap in r²SCAN itself, by our DFT code in the ground state: 0.46 eV, direct, at Γ."]}, "run_times": {"this_calculation": ["GPAW, GLLB-SC ground state and band-edge search (20 atoms, 72 k-points): 8.8 min on 16 vCPUs (Intel Xeon)."]}}